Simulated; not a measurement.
{"formula": "Rb2GeS3", "space_group": "C2/m", "property": "effective masses", "method": {"name": "r²SCAN+rVV10 without spin–orbit coupling or phonons, as the bare bands' conductivity masses, averaged over each edge's carriers at 300 K", "program": "The DFT code and BoltzTraP2 26.3.1", "known_error": "We have no test on bands as narrow as its holes', whose masses depend strongly on the functional, and whose real carriers often hop as small polarons, while in our tests the electrons' masses of 12 semiconductors were 8% off HSE06's."}, "notes": ["A carrier's mass is the harmonic mean over directions.", "The distance to the next band is the least at one k-point, among the states within 0.1 eV of the edge.", "Coordinates of k are in the reciprocal axes of the conventional cell.", "The remaining notes are on the crystal's structure and ground state.", "The gap in r²SCAN+rVV10 is typically 20 to 30% too narrow, by our tests."], "caution": "The crystal's structure or ground state is in some doubt; see the notes after the results.", "structure": {"cell": {"a": 13.328, "b": 6.864, "c": 9.581, "beta": 124.89}, "sites": [["Rb", "4i", 0.082, 0, 0.3626], ["Rb", "4i", 0.3059, 0, 0.1844], ["Ge", "4i", 0.3804, 0, 0.8144], ["S", "4g", 0, 0.2552, 0], ["S", "4i", 0.2035, 0, 0.7739], ["S", "4i", 0.3873, 0, 0.5949]], "relaxed_in": "r²SCAN+rVV10", "starting_structure": "a measured one from the Crystallography Open Database"}, "values": {"electron_mass_mₑ": 1.2, "electron_masses_by_direction_mₑ": {"along b": 0.9, "at 22° from [101]": 0.91, "along [10−1]": 2.9}, "electron_density_of_states_mass_mₑ": 1.3, "effective_density_of_conduction_states_at_300_K_per_cm3": 3.5e+19, "conduction_bottom_at": "zone-boundary point k = (1, 0, −0.5)", "distance_to_the_next_conduction_band_eV": 0.74, "hole_mass_mₑ": 3.1, "hole_masses_by_direction_mₑ": {"along b": 2.1, "at 4° from the normal to the ab plane": 3.2, "at 4° from a": 6.2}, "hole_density_of_states_mass_mₑ": 3.0, "effective_density_of_valence_states_at_300_K_per_cm3": 1.3e+20, "valence_top_at": "Γ", "distance_to_the_next_valence_band_eV": 0.0}, "ground_state": {"method": "r²SCAN+rVV10", "program": "dft", "energy_above_hull_meV_per_atom": 0, "magnetic_order": "none"}, "notes_on_the_results": {"notes": ["The remaining notes are on the crystal's structure and ground state.", "Learned potentials relaxed some other structures of this formula and put them higher, and DFT didn't calculate them, so one may still be lower."]}, "run_times": {"this_property": ["r²SCAN+rVV10 single point with band energies, 5 runs (12 atoms, 30 k-points): from 8 s (bands at 50 k-points) to 24 s (bands at 261 k-points) on 16 vCPUs (AMD EPYC), summing to 86 s.", "BoltzTraP2, band interpolation and Boltzmann transport (12 atoms, 7 bands, 512 irreducible k-points): 5 s on 4 vCPUs (Intel Xeon).", "Together these used 23 vCPU-minutes."]}}